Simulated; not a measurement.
{"formula": "Zr4RhCu3", "space_group": "R-3m", "property": "electric field gradients and quadrupole couplings", "method": {"name": "r²SCAN", "program": "dft", "known_error": "In our tests on 74 crystals, 83 quadrupole couplings of various elements lay typically 10% from the measured ones, and within 25% four times in five, though small ones can be far off."}, "notes": ["The gradients are for atoms at rest. Vzz is the tensor's principal value of largest size. A coupling is the size of eQVzz/h, for the isotope's tabulated quadrupole moment Q (Stone, IAEA, INDC(NDS)-0833, 2021). A site's number counts its element's sites in the structure's order."], "caution": "Some of these results are doubtful; see the notes after them.", "structure": {"cell": {"a": 4.608, "c": 22.686}, "sites": [["Zr", "6c", 0, 0, 0.1241], ["Zr", "6c", 0, 0, 0.3744], ["Rh", "3a", 0, 0, 0], ["Cu", "3b", 0, 0, 0.5], ["Cu", "6c", 0, 0, 0.2447]], "relaxed_in": "r²SCAN", "starting_structure": "a calculated one from the Alexandria database"}, "values": {"sites": {"Zr1": {"Vzz_1e21_V_per_m2": -0.6, "asymmetry": 0.0, "isotope": "91Zr", "quadrupole_coupling_size_MHz": 2.53, "highest_NQR_line_MHz": 0.76}, "Zr2": {"Vzz_1e21_V_per_m2": 0.97, "asymmetry": 0.0, "isotope": "91Zr", "quadrupole_coupling_size_MHz": 4.13, "highest_NQR_line_MHz": 1.24}, "Rh": {"Vzz_1e21_V_per_m2": 0.6, "asymmetry": 0.0}, "Cu1": {"Vzz_1e21_V_per_m2": -1.04, "asymmetry": 0.0, "Vzz_axis": "along c (towards a neighbouring Zr)", "isotope": "63Cu", "quadrupole_coupling_size_MHz": 5.51, "highest_NQR_line_MHz": 2.76}, "Cu2": {"Vzz_1e21_V_per_m2": 0.96, "asymmetry": 0.0, "Vzz_axis": "along c (towards a neighbouring Zr)", "isotope": "63Cu", "quadrupole_coupling_size_MHz": 5.11, "highest_NQR_line_MHz": 2.55}}}, "ground_state": {"method": "r²SCAN", "program": "dft", "energy_above_hull_meV_per_atom": 54, "magnetic_order": "none"}, "notes_on_the_results": {"notes": ["By Löwdin's projections, Cu1's d orbitals hold 9.66 electrons, and dxy + dx²−y² − (dxz + dyz)/2 − dz² is 0.00, with z along the axis of Vzz; Cu2's d orbitals hold 9.66 electrons, and dxy + dx²−y² − (dxz + dyz)/2 − dz² is 0.00, with z along the axis of Vzz. These counts move charge from anions to cations, so they compare only between sites with like neighbours, and to about 0.03 electron. A positive imbalance makes Vzz more positive, but uneven p orbitals, which aren't counted, often outweigh it.", "At Zr1, Zr2 and Rh, a coarser mesh of k-points may change the gradient by up to a quarter, or by 0.04 × 10²¹ V/m² where it is small."]}, "run_times": {"this_property": ["r²SCAN single point with electric field gradients (8 atoms, 2,916 k-points): 18 s on 16 vCPUs (AMD EPYC).", "r²SCAN single point with electric field gradients (8 atoms, 1,372 k-points): 35 s on 4 vCPUs (AMD EPYC).", "r²SCAN single point (8 atoms, 864 k-points): 32 s on 4 vCPUs (AMD EPYC).", "Together these used 9.3 vCPU-minutes."]}}